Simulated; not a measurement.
{"formula": "CuAlBr4", "space_group": "P-42c", "property": "point defect", "of": {"defect": "interstitial H"}, "method": {"name": "DD-RSH-CAM supercell at one k-point, with the atoms held where r²SCAN+rVV10 left them after a search in PBEsol, and corrected for its size", "program": "VASP 6.6.1, with our DFT code for the band gap and the permittivities, and pydefect 0.10.1 for the correction", "known_error": "Hydrogen's levels were 0.13 eV from measured ones on average in eight semiconductors, though in wide gaps it came out deep where a shallow state is also seen."}, "notes": ["Charges from +1 to −1 were calculated, in a supercell of 48 atoms whose images lie 11.2 Å apart. There, at one mean-value k-point, away from Γ, VASP relaxed eleven defect structures with PBEsol, and then, with r²SCAN+rVV10, the best at each charge that the defect held. A relaxation stops, often at its first step in the second functional, once it is predicted to gain under 4 meV more in the first or 8 meV in the second, and that gain is counted. One that runs out of steps may have up to 50 meV left. The size correction (after Kumagai and Oba) uses a static permittivity of 4.6 to 5.6 by axis.", "Only its likeliest places were calculated, so a lower one may have been missed. Only the nearest neighbours are listed, so longer bonds may be left out.", "The remaining notes are on the crystal's structure and ground state.", "r²SCAN+rVV10 puts Cu's and Ag's filled d levels too high, so such a compound's gap is typically 1 to 2 eV too narrow, and can close."], "values": {"host_band_gap_eV": 6.12, "stable_charges": [1, 0, -1], "transition_levels": [{"charges": "+1/0", "above_valence_band_eV": 2.43, "below_conduction_band_eV": 3.68}, {"charges": "0/-1", "above_valence_band_eV": 3.74, "below_conduction_band_eV": 2.38}]}, "structure": {"cell": {"a": 5.617, "c": 10.573}, "sites": [["Cu", "2e", 0, 0, 0], ["Al", "2b", 0.5, 0, 0.25], ["Br", "8n", 0.2479, 0.265, 0.6267]], "relaxed_in": "r²SCAN+rVV10", "starting_structure": "a measured one from the Crystallography Open Database"}, "ground_state": {"method": "r²SCAN+rVV10", "program": "our DFT code", "energy_above_hull_meV_per_atom": 0, "magnetic_order": "none"}, "notes_on_the_results": {"notes": ["VASP then ran DD-RSH-CAM on three of the defect's structures and on the perfect cell, with the atoms held. Those are the states that were stable in r²SCAN or might become so, and the hybrid hasn't tested any other charge. The valence-band top is the perfect cell's highest level, moved by r²SCAN's step from its k-point to the true top, and the gap of 6.1 eV is DD-RSH-CAM's by our DFT code. DD-RSH-CAM's share of exact exchange falls from 100% at short range to 28% at long range, which is the inverse of the crystal's electronic permittivity, and is half way between at 0.4 Å. In our tests DD-RSH-CAM gives Cu₂O its measured gap, but makes those of CuCl, CuBr and CuI 0.5 to 0.8 eV too wide.", "As the Fermi level rises through the gap, the defect's charge goes from +1 to 0, then −1. (+1/0) lies 2.43 eV above the valence-band top and 3.68 eV below the conduction-band bottom. (0/−1) lies 3.74 eV above the valence-band top and 2.38 eV below the conduction-band bottom.", "Counting from the valence-band top, the study from r²SCAN+rVV10's energies, in HSE06's gap of 4.0 eV, has (+1/0) at 1.04 eV; (0/−1) at 1.89 eV. That puts (+1/0) 2.94 eV and (0/−1) 2.10 eV below HSE06's conduction-band bottom.", "At a charge of +1, it has 2 Br at 1.68 to 1.75 Å. At a charge of 0, with one unpaired electron and 84% of the atoms' spin on one Cu, it has 1 Cu at 1.57 Å and 1 Al at 1.82 Å. At a charge of −1, it has 1 Cu at 1.56 Å and 1 Al at 1.66 Å, and one Cu atom has moved 1.2 Å towards it."]}, "run_times": {"this_property": ["Our DFT code, r²SCAN DFPT permittivity and Born charges with their ground state (12 atoms, 75 k-points, further k-points of its own for the field's response): 14 s on 16 vCPUs (AMD EPYC).", "Our DFT code, RPA@r²SCAN dielectric matrix at one q-point with its ground state (12 atoms, 2 k-points, 1,392 empty bands, 150 eV screening cutoff): 35 s on 16 vCPUs (AMD EPYC).", "Our DFT code, DD-RSH-CAM single point (12 atoms, 32 k-points): 49 s on 16 vCPUs (Intel Xeon).", "Our DFT code, DD-RSH-CAM's screened stand-in single point with band energies (12 atoms, 32 k-points, bands at 1 k-point): 55 s on 16 vCPUs (Intel Xeon).", "Our DFT code, r²SCAN single point, 2 runs (12 atoms): 8 s (36 k-points) and 15 s (128 k-points) on 4 vCPUs (AMD EPYC).", "Our DFT code, r²SCAN single point with band energies, 3 runs (12 atoms): from 6 s (36 k-points, bands at 6 k-points) to 17 s (36 k-points, bands at 43 k-points) on 4 vCPUs (AMD EPYC), summing to 37 s.", "Our DFT code, HSE06 single point with band energies (12 atoms, 32 k-points, bands at 1 k-point): 52 s on 16 vCPUs (AMD EPYC).", "Our DFT code, r²SCAN DFPT Γ-point phonons, permittivity and Born charges with their ground state (12 atoms, 75 k-points, further k-points of its own for the field's response): 38 s on 16 vCPUs (AMD EPYC).", "pydefect, finite-size charge corrections, 13 runs: 1 to 3 s each on 4 vCPUs (AMD EPYC), summing to 25 s.", "Its runs, timed or not, include those on the perfect crystal, and the semilocal search for the defect's structures."]}}